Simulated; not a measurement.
{"formula": "Al4Sb3As", "space_group": "P-43m", "property": "a calculation that gave no result", "of": {"calculation": "a search for hops corrected by DFT", "settings": {"ion": "As", "by": "interstitial", "charge": 0, "directions": 1}}, "method": {"name": "a search for hops corrected by DFT, for the crystal as relaxed in r²SCAN+rVV10", "program": "UPET 0.3.1, and the DFT code"}, "notes": ["The remaining notes are on the crystal's structure and ground state.", "Without spin–orbit coupling, a narrow gap in r²SCAN+rVV10 of a compound of Sb, Te, Hg or Tl can be too wide as well as too narrow.", "With spin–orbit coupling a gap in r²SCAN+rVV10 is usually too narrow, so it needn't be nearer the real one than the gap without."], "structure": {"cell": {"a": 6.035}, "sites": [["Al", "4e", 0.2402, 0.2402, 0.2402], ["Sb", "3c", 0, 0.5, 0.5], ["As", "1a", 0, 0, 0]], "relaxed_in": "r²SCAN+rVV10", "starting_structure": "an ordered model of a disordered alloy, made by putting other elements into a structure from the Materials Project or the Crystallography Open Database and relaxing it with the learned potential PET-OMat"}, "ground_state": {"method": "r²SCAN+rVV10", "program": "dft", "energy_above_hull_meV_per_atom": 25, "magnetic_order": "none"}, "notes_on_the_results": {"notes": ["No barrier is given for interstitial As in a neutral cell, since DFT didn't settle the saddle in 10 steps from the learned potential's structure. The search ran in the learned potential PET-MAD, in a supercell of 64 atoms that repeats every 12.1 Å, with the crystal's lattice held. The supercell is neutral, but its interstitial may pass charge to the crystal's bands, and a real one may be charged. As the potential relaxes it in this supercell, without DFT, the interstitial can rest in several forms. Form A is a pair of As atoms 2.42 Å apart that share one As site. Form B, which is 0.26 eV higher, is at (0.13, 0.13, 0.48), with 1 Al at 2.33 Å and 2 Sb at 2.63 Å. Form C, which is 0.35 eV higher, is at (0.14, 0.34, 0.58), with 2 Al at 2.39 to 2.50 Å and 1 Sb at 2.58 Å (1 atom of Sb has moved 1.4 Å). Form D, which is 0.45 eV higher, is at (0.50, 0.50, 0.50), with 4 Al at 2.84 Å and 6 Sb at 3.03 to 3.07 Å. In r²SCAN+rVV10, form B is the lowest, and form A is 0.02 eV higher and form C is 0.19 eV higher. As DFT relaxed form B, an atom moved 0.8 Å, so its energy may be another form's. Energies are counted from the interstitial's lowest form, and the potential's values, in the same supercell, are in brackets. Those, and the lengths of the hops, come from structures that the potential relaxed and DFT didn't. The interstitial's hops calculated in r²SCAN+rVV10 are one from form B to form B, of 1.53 Å, with its saddle at 0.37 eV (0.57); one from form B to form C, of 1.47 Å, at 0.94 eV (0.42). DFT's steps broke off before they had settled the saddle at 0.94 eV, so that energy is only the last step's, and is no result. The potential's own energies, on structures that it relaxed and DFT didn't, give 0.57 eV in this supercell. Taken as they stand, DFT's give a path in all three directions at 0.94 eV. That figure comes from a run that broke down, so it is no result. As the potential relaxes it, form C has equivalent places 0.6 Å apart, which the search counts as one. No saddle was sought for the step between them, so if the path needs that step, the barrier may be higher. DFT starts each form from the potential's structure, and can relax it into another, so two forms with one energy in DFT may have become the same. For such a defect a potential can be much farther from DFT than for a simple ion in a salt. In the supercell the potential has 0.57 eV for the saddle that limits its own easiest path, and on the same structures, with no atom moved, a second potential, PET-OMat, has 0.40 eV."]}, "run_times": {"this_calculation": ["The learned potential PET-MAD, relaxations and nudged elastic bands for an interstitial's hops (65 atoms, at least 6 paths, minima and saddles relaxed again with 257 atoms): 6.9 min on 16 vCPUs (Intel Xeon).", "The learned potential PET-MAD, finite-difference Hessian to precondition DFT's steps, 5 runs (65 atoms): 40 to 45 s each on 4 vCPUs, summing to 3.5 min.", "r²SCAN+rVV10 single point, 30 runs (65 atoms, 1 k-point, spin-polarised): 12 to 22 s each on 16 vCPUs (AMD EPYC), summing to 9.0 min.", "Together these used 4.5 vCPU-hours."]}}